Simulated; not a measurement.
{"property": "binding of a point defect to a dislocation", "host": "Si", "host_structure": "diamond-cubic", "dislocation": "perfect screw dislocation", "burgers_vector": "1/2⟨110⟩, 3.85 Å long", "line": "⟨110⟩", "form": "glide set, reconstructed with a double period, which in r²SCAN lies 0.08 eV/Å above the lowest form found", "defect": "interstitial O", "series": ["Interstitials at the perfect screw dislocation (glide set) in Si, by defect", "Interstitial O at the dislocations of Si, by dislocation", "Interstitial O at the perfect screw dislocation (glide set) in diamond-cubic elements, by host"], "definition": "The defect's energy in the perfect crystal less that at its best place found at the core, each over the same cell without it, so that a positive value means attraction. The defect is defined by the atoms added and removed, and may take any shape. The main value has the Fermi level at the middle of each method's own gap, and on each side the charge that HSE06 makes stable there, among those found. The cores' own bands keep their filling.", "cell": "A periodic cell of 576 atoms, 15.4 Å long along the line, has two straight dislocations of opposite sign. Each lies 19 Å from the nearest other, and the cell was strained to cancel its mean stress, except along the line. They were begun undissociated, and the cell is too small for widely split partials. One dislocation takes the defect.", "method": "Plane-wave PAW DFT in our DFT code, at 0 K, with no vibrations or spin–orbit coupling. Every run has a cutoff of 330 eV (the middle of its fade, and below the program's default for many elements) and Gaussian smearing of 0.01 eV. r²SCAN relaxed the structures, at its own lattice. The values in HSE06 and a dielectric-dependent r²SCAN hybrid (8.5% exact exchange, which is 1/ε∞ in r²SCAN) are single points on those. Each supercell's energy follows our DFT code's search for lower electronic states, magnetic ones included. The reference is a perfect supercell of 576 atoms with the same length along the line. Forces are under 0.02 eV/Å, at the k-point (¼, ¼, ¼). Charged cells have Kumagai and Oba's correction, with r²SCAN's static permittivity (a mean of 11.7), and the two cells are aligned by the potential at the atoms farthest from the cores. A charge counts only where our own test finds its carriers bound to the defect, and not spread through the cell or along a core. A carrier that only a hybrid's own relaxation would trap is missed.", "search": "At the core the learned potential PET-MAD made 96 relaxations, from unlike hollows and other places and from random leaps. At each charge of the main search another learned potential relaxed 76 starts. In 32 more in all, the interstitial had changed places with a near atom. DFT relaxed 5 structures: the lowest of those. The perfect crystal was searched likewise, with 1 in DFT.", "known_errors": "This kind of calculation missed its small check against measurements. In Si, r²SCAN binds neutral O 44% and neutral B 90% more strongly than measured, and neutral Au 53% more weakly, though measurements average over sites. A weaker check of sites, mostly against images of nitride alloys, passed with 9 of 10: in eight cases in GaN, AlN and diamond (four from one experiment) r²SCAN puts the solute on the observed side of the core, as its size alone would, and in GaN it picks the dislocation that gathers more Al, but not the one that gathers more Mg. Binding energies in other hosts, and the charge levels, are unchecked. In 15 repeats, a cell with 1.8 times the atoms changed r²SCAN's binding by 0.025 eV (3%) on average, and by up to 0.08 eV (20%) for a charged dopant in GaAs. In 5, a longer line changed it by 0.016 eV (1%) on average. In 29 random cases, two searches from different seeds, one twice as wide and neither with exchanges of atoms, gave main values within 0.05 eV in 25. For a vacancy and an interstitial in SiC they differed by 0.6 and 0.7 eV (19 and 66%). In 6 cases the energy at some charge differed by over 0.1 eV, so the other charges and the levels are less sure. On 67 bindings in 14 semiconductors, r²SCAN in VASP differed by 0.024 eV (2%) on average, and at most by 0.18 eV (43%), for Cu in InP. That leaves out five in which VASP ended in another spin state, and those in which it gave no value. In 58 tests of r²SCAN, PBEsol and RPBE on small cells, these settings gave forces within 0.5% of those at 600 eV with the default cores.", "doubts": ["Some of these results are doubtful; see the notes after them."], "charge": {"at_the_core": 0, "in_the_perfect_crystal": 0}, "binding_energy_eV": {"r²SCAN": 1.35, "HSE06": 1.35, "dielectric-dependent r²SCAN hybrid": 1.38}, "agreement": "All find attraction. They span 0.03 eV, or 2% of their mean size.", "charge_levels": {"about": "Transitions between the charges that count, in eV above the perfect crystal's valence edge, so with no shallow, hydrogen-like ones. HSE06 has only the charges that r²SCAN makes stable in or near its gap, at the core or in the crystal. The core's are given only within the window in which the clean core stays neutral, as judged by the clean array's bands and by opening a bond to trap two carriers.", "r²SCAN": {"crystal's_gap": 0.77, "in_the_perfect_crystal": "none found", "window": [0.21, 0.57], "at_the_core": "none found", "binding_eV_with_the_Fermi_level_at_the_window's_ends": [1.35, 1.35]}, "HSE06": {"crystal's_gap": 1.15, "in_the_perfect_crystal": "none found", "window": [0.22, 0.95], "at_the_core": "none found", "binding_eV_with_the_Fermi_level_at_the_window's_ends": [1.35, 1.35]}}, "by_place": {"about": "r²SCAN's binding at each unlike place that it relaxed, with the charge 0 there and in the perfect crystal.", "columns": ["x from the core's middle (Å)", "y", "the clean site's volume (% over the crystal's)", "nearest atoms", "binding (eV)"], "rows": [[-0.3, 0.2, 2.9, "2 Si at 1.67 Å", 1.35], [2.0, 2.7, 2.0, "2 Si at 1.65 Å", 1.22], [2.6, 2.8, 1.7, "2 Si at 1.65–1.66 Å", 0.93], [3.2, 0.3, 2.1, "2 Si at 1.63–1.64 Å", 0.64], [-0.6, 1.6, 2.0, "2 Si at 1.63–1.64 Å", 0.38]]}, "structures_in_r²SCAN": {"about": "Of the main states. Atoms are given in Å from the guest, with z along the line, and at the core y normal to {111}. The crystal's nearest neighbours are 2.36 Å apart. An interstitial's clean site is the six nearest atoms of the clean cell. A Löwdin charge depends on its basis, and suits only a comparison of the two places.", "clean_core": {"period_ang": 7.7, "in_7.70_ang_of_line": {"rings_of_3_4_5_or_7_atoms": {"5": 4, "7": 8}, "atoms_without_their_four_usual_neighbours": {}}, "shortest_and_longest_bonds_ang": {"Si–Si": [2.29, 2.52]}, "least_and_greatest_bond_angle_deg": [92, 126]}, "at_the_core": {"ang_from_the_core's_middle": 0.4, "clean_site's_Voronoi_volume_percent_over_the_crystal's": 2.9, "electron's_potential_energy_at_the_clean_site_over_the_far_atoms'_eV": -0.09, "nearest_atoms": "2 Si at 1.67 Å", "host_atoms_that_moved_over_0.3_bonds": 0, "Lowdin_charge_e": -0.79, "moment_added_to_the_cell_muB": 0.0, "atoms": ["O 0.00 0.00 0.00", "Si -0.49 0.27 -1.57", "Si -0.44 0.36 1.57", "Si 1.15 -0.80 2.78", "Si 1.12 -0.84 -2.78", "Si -0.35 2.67 1.59", "Si -2.62 -0.62 -1.59", "Si -0.35 2.55 -2.24", "Si -2.51 -0.58 2.23", "Si 3.10 0.08 -1.70", "Si 0.98 -2.97 1.70", "Si -3.71 0.20 0.30", "Si -1.49 3.41 -0.31", "Si 1.90 3.25 1.02", "Si -2.40 -2.94 -1.02", "Si 3.23 0.12 2.33", "Si 3.03 2.41 -1.04", "Si 0.99 -3.12 -2.33", "Si -1.22 -3.71 1.04"]}, "in_the_perfect_crystal": {"nearest_atoms": "2 Si at 1.61 Å", "host_atoms_that_moved_over_0.3_bonds": 0, "Lowdin_charge_e": -0.81, "moment_added_to_the_cell_muB": 0.0, "relaxation_volume_from_the_cell's_pressure_ang3": 12.3, "atoms": ["O 0.00 0.00 0.00", "Si 0.61 -0.45 -1.42", "Si -0.90 0.61 1.19", "Si 0.36 -0.28 2.93", "Si 2.75 0.46 -1.22", "Si 0.46 -2.77 -1.21", "Si -0.77 2.93 0.92", "Si -3.03 -0.28 0.92", "Si -0.70 0.47 -3.10", "Si 2.59 0.49 2.74", "Si 3.71 -0.31 0.80", "Si 0.38 -2.63 2.74", "Si 1.51 -3.43 0.80", "Si 1.49 3.60 0.84", "Si 2.61 2.82 -1.10", "Si -2.92 -2.64 0.84", "Si -1.81 -3.43 -1.10", "Si -0.70 2.83 -3.00", "Si -1.83 3.62 -1.07", "Si -2.92 -0.31 -3.00", "Si -4.04 0.49 -1.07"]}}, "notes_on_the_results": {"doubts": ["With the guest taken out again, the dislocation relaxed up to 0.46 eV below the clean cell in r²SCAN. In every method such a fall is taken off the binding of each state whose core has changed in that way, which the main one's hasn't. A state that is only about halfway there is unsure by the whole fall, and a level includes any difference between its two charges' falls."]}, "run_times": ["r²SCAN relaxation of the host alone in the dipole's cell, with a search for lower electronic states, in our DFT code (576 atoms): 301 s on 32 vCPUs (AMD EPYC).", "a search of a defect's sites and shapes, with the learned potential PET-MAD, 2 runs (576 atoms): 320 to 392 s each on 16 vCPUs (AMD EPYC, Intel Xeon).", "r²SCAN relaxation of the defect in the dipole's cell, with a search for lower electronic states, in our DFT code, 5 runs (577 atoms): 395 to 457 s each on 32 vCPUs (AMD EPYC).", "relaxations with a learned potential, and not DFT, 8 runs (577 atoms): 4 to 19 s each on one shared H100.", "r²SCAN relaxation of the host after the guest has left, in the dipole's cell, with a search for lower electronic states, in our DFT code (576 atoms): 355 s on 32 vCPUs (AMD EPYC).", "HSE06 single point of the defect in the dipole's cell, with a search for lower electronic states, in our DFT code (577 atoms): 51 s on one H100.", "HSE06 single point of the host alone in the dipole's cell, with a search for lower electronic states, in our DFT code (576 atoms): 44 s on one H200.", "r²SCAN relaxation of carriers that the clean core traps, in the dipole's cell, with a search for lower electronic states, in our DFT code, 2 runs (576 atoms): 362 to 719 s each on 32 vCPUs (AMD EPYC).", "dielectric-dependent r²SCAN hybrid single point of the defect in the dipole's cell, with a search for lower electronic states, in our DFT code (577 atoms): 67 s on one H100.", "dielectric-dependent r²SCAN hybrid single point of the host alone in the dipole's cell, with a search for lower electronic states, in our DFT code (576 atoms): 59 s on one H200.", "r²SCAN relaxation of the host alone in the perfect supercell, with a search for lower electronic states, in our DFT code (576 atoms): 321 s on 32 vCPUs (AMD EPYC).", "r²SCAN relaxation of the defect in the perfect supercell, with a search for lower electronic states, in our DFT code (577 atoms): 422 s on 32 vCPUs (AMD EPYC).", "HSE06 single point of the defect in the perfect supercell, with a search for lower electronic states, in our DFT code (577 atoms): 52 s on one H200.", "HSE06 single point of the host alone in the perfect supercell, with a search for lower electronic states, in our DFT code (576 atoms): 47 s on one H100.", "dielectric-dependent r²SCAN hybrid single point of the defect in the perfect supercell, with a search for lower electronic states, in our DFT code (577 atoms): 75 s on one H200.", "dielectric-dependent r²SCAN hybrid single point of the host alone in the perfect supercell, with a search for lower electronic states, in our DFT code (576 atoms): 56 s on one H200."]}